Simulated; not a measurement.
{"step": "MoF6* + SiH3* → MoF5* + SiH3F*", "face": "hexagonal MoSi₂(10-11)", "about": "Part of a network of reactions for the thermal atomic layer deposition of MoSi2 on itself. The slab was cut from the crystal at rev-vdW-DF2's lattice (a = 4.612, c = 6.600 Å), and is 6.8 Å thick, with its lowest 45% of atoms held and Si outermost. In rev-vdW-DF2 it had the lowest surface energy, by only 0.7%, of 24 endings of 6 low-index faces that aren't polar, each in its smallest cell, at chemical potentials midway between those of the film's equilibria with its two neighbouring solids. In rev-vdW-DF2's tests of this slab with Cl, CO and an adatom, a finer k-mesh than the energies' moved an energy of adsorption by up to 0.02 eV (1.5%), a wider cell (where the site was the same) by 0.02 eV (1.3%), and more held layers by 0.03 eV (2.0%), where the percentages are of those energies' mean size. The solid MoSi2 of a cycle's reactions is the usual form, against which this one's static energy is +0.028 eV an atom in rev-vdW-DF2. The film is taken to be this form of the crystal, though it may grow in another, or be amorphous.", "method": "Plane-wave PAW DFT in our DFT code. rev-vdW-DF2 made the structures and vibrations, from starts that learned potentials proposed, and r²SCAN+rVV10, optB88-vdW and RPBE are single points on those structures. optB88-vdW is close kin to rev-vdW-DF2, so their agreement shows little, and RPBE has no dispersion, so it binds large fragments too weakly. A star marks what is adsorbed. Each fragment is alone in its cell on a clean face, where a film that grows is crowded and rough. Energies are electronic, with no zero-point energy unless they say so. The slab is Mo18Si42, with its lowest 27 atoms held, in a cell of 1.07 nm² by 25 Å, with a dipole correction. Its k-mesh is 2×2 shifted for structures and 3×3 for energies, which are extrapolated from a Gaussian smearing of 0.2 eV. Each energy had a search for lower electronic states. rev-vdW-DF2's also tested for a magnet, and the other methods have spin only where it found one. Wavenumbers are with the slab held still, so by the reduced mass the stretch of a bond to one of its atoms is too low, by up to about half where that atom is much the lighter. Reactants and products are each at their lowest found, and apart, from runs that aren't among those timed here. For a metal complex that any cycle doses, a whole silane, H2, O2, O3 and N2O, that is only among the forms in which it lands from the gas. Atoms count as bonded within 1.22 times the sum of their covalent radii plus 0.1 Å, and hollows of different stacking aren't told apart.", "search": "The learned potential PET-MAD began 36 scans and 80 guesses with the bonds half made, and refined the lowest. Another learned potential climbed from 32 copies of the lowest tops. DFT tried 2 of the lowest paths, and a lower one may exist. Moves between sites and conformers are taken to be faster than the step. One calculator jumped between all these structures, which is the likely cause of any warning on its trajectory's energy.", "known_errors": ["Against 15 barriers of small molecules on Ru, Rh, Ir and NiAl, derived from measurements (three are those of functionals that match molecular beams, one of them RPBE), the mean absolute error was 0.41 eV (46% of the mean size) in rev-vdW-DF2, 0.50 (55%) in r²SCAN+rVV10, 0.35 (39%) in optB88-vdW and 0.16 (18%) in RPBE. On average rev-vdW-DF2 put the 7 from the gas 0.56 eV (77%) too low, the 5 splittings on the surface 0.29 eV (31%) too low and the 3 recombinations 0.28 eV (22%) too high. In rev-vdW-DF2, 29 differences between them of over 0.2 eV (0.87 on average) were 58% off, and 86% had the right sign. So rev-vdW-DF2 missed our pass mark (0.2 eV and 25%, with differences under 50% off and 85% right in sign). RPBE met it. Trends between faces are barely tested. No measured case had a halogen, a precursor or a large ligand, or was on Mo or a silicide.", "In all 26 whole reactions that were checked against tabulated enthalpies (of metal halides, carbonyls and RuO₄), all four methods put the way from the gaseous precursor to the film too far uphill, by a mean 1.6 to 1.9 eV a molecule (47% to 57% of the mean size). Their spread doesn't show this error, and how it's shared among the steps is unknown.", "A random 162 steps were searched again on PET-MAD alone, about three times as hard and from another seed. In rev-vdW-DF2 its top was over 0.1 eV lower (about 14% of a typical barrier) in 24, and that much higher in 11. Only 10 of the lower ones were converged saddles that lead to the products, and those were at most 0.5 eV lower.", "As a test of the program alone, VASP made r²SCAN+rVV10 single points on the same structures for 1099 steps of smaller fragments without spin. Its barriers differed from our DFT code's by a mean 0.004 eV (0.6% of their mean size), and by at most 0.03."], "outcome": "On the lowest proposed path DFT couldn't converge this step's saddle, so the barrier is only an estimate, which may be too high or too low. The top is no stationary point: DFT relaxed it with its reacting coordinates held where PET-MAD's path was highest, and with springs on any other bond within the adsorbate that was about to part. Its distances from the slab were held too, as a first relaxation slid away from that point or was otherwise unsound. ", "reaction_energy_eV": {"rev-vdW-DF2": -0.26, "r²SCAN+rVV10": -0.09, "optB88-vdW": -0.25, "RPBE": -0.12, "range": "0.17 eV, 94% of their mean size (0.17 eV without RPBE)", "signs": "agree"}, "in_rev-vdW-DF2": {"apart": {"MoF6*": "F to 1 Si (×2); F to 1 Mo", "SiH3*": "Si to 1 Mo and 1 Si; H to 1 Mo", "MoF5*": "Mo to 2 Mo and 2 Si; F to 1 Si (×3); F to 1 Mo", "SiH3F*": "no bond to the slab"}, "at_the_top": {"bonds_to_the_slab_Å": {"Mo1–Si(s)": [2.59, 2.62], "F2–Si(s)": [1.72], "F7–Si(s)": [1.73], "Si8–Si(s)": [2.71], "Si8–Mo(s)": [2.87]}, "own_bonds_Å": {"Mo1–F2": 2.42, "Mo1–F3": 1.88, "Mo1–F4": 1.89, "Mo1–F5": 1.87, "Mo1–F6": 1.86, "F7–Si8": 1.94, "Si8–H9": 1.49, "Si8–H10": 1.51, "Si8–H11": 1.52}, "bader_charge_e": -1.67, "bader_charges_e": {"Mo1": 2.14, "F2": -0.83, "F3": -0.58, "F4": -0.61, "F5": -0.56, "F6": -0.55, "F7": -0.92, "Si8": 2.14}, "work_function_eV": {"clean": 5.07, "with_it": 6.01}, "d_band_centre_of_the_bonded_atoms_when_clean_eV": -0.1, "largest_move_of_a_slab_atom_Å": 0.15, "wavenumbers_cm-1": "39i 33i 17 48 68 88 105 115 121 131 156 171 226 239 244 254 288 325 326 431 483 513 585 613 630 640 652 791 996 1038 1964 2036 2128", "structure_Å": "Mo1 0.00 0.00 2.14; F2 -2.19 -0.67 1.34; F3 1.77 -0.54 2.49; F4 0.82 1.70 2.03; F5 -1.34 1.02 2.96; F6 -0.50 -1.43 3.22; F7 -2.54 2.94 1.17; Si8 -4.36 3.43 1.63; H9 -4.37 2.08 2.27; H10 -3.62 4.53 2.35; H11 -5.76 3.95 1.92; Si(s) -1.49 0.21 0.04; Si(s) 0.46 -1.44 0.00; Si(s) -2.50 2.59 -0.53; Mo(s) -4.89 3.34 -1.19; Si(s) -3.84 5.55 0.01"}}, "notes": ["MoF6* is taken as it lands from the gas, with no full bond from its Mo to the slab. A form with one may be much lower, and may be the one in which it lands on another face.", "SiH3F* is taken as it lands from the gas, with no full bond from its Si to the slab. A form with one may be much lower, and may be the one in which it lands on another face.", "Past the top further bonds part, to give MoF4* + SiH2F* + F* + H*, so the path doesn't end at the equation's products, and any backward rate follows only from detailed balance."], "notes_on_the_results": {"doubts": ["MoF6* moves an atom of the slab by 1.3 Å, so it doesn't simply lie on the face as that was cut.", "MoF5* moves an atom of the slab by 1.09 Å, so it doesn't simply lie on the face as that was cut."]}, "run_times": ["a search for a fragment's poses with the learned potential PET-MAD (67 atoms): 687 s on 16 vCPUs (Intel Xeon).", "a search for a step's saddles with the learned potential PET-MAD (71 atoms): 3,603 s on 16 vCPUs (Intel Xeon).", "rev-vdW-DF2 search for a saddle and its ends in our DFT code, with the learned potential PET-MAD choosing the steps (71 atoms): 7,868 s on 16 vCPUs (Intel Xeon).", "rev-vdW-DF2 relaxation of a slab in our DFT code (60 atoms): 35 s on 16 vCPUs (Intel Xeon).", "rev-vdW-DF2 single point on a slab in our DFT code, with a search for lower electronic states, 3 runs (60 to 71 atoms): 21 to 170 s each on 16 vCPUs (AMD EPYC, Intel Xeon).", "r²SCAN+rVV10 single point on a slab in our DFT code, with a search for lower electronic states, 2 runs (60 to 71 atoms): 94 to 103 s each on 16 vCPUs (Intel Xeon).", "optB88-vdW single point on a slab in our DFT code, with a search for lower electronic states, 2 runs (60 to 71 atoms): 38 to 65 s each on 16 vCPUs (AMD EPYC, Intel Xeon).", "RPBE single point on a slab in our DFT code, with a search for lower electronic states, 2 runs (60 to 71 atoms): 33 to 42 s each on 16 vCPUs (Intel Xeon).", "searches for saddles and their ends with a learned potential, and not DFT (71 atoms): 32 s on one shared H100.", "rev-vdW-DF2 relaxation of a held top in our DFT code, with the learned potential PET-MAD choosing the steps (71 atoms): 131 s on 16 vCPUs (Intel Xeon).", "rev-vdW-DF2 force constants of an adsorbate by finite differences in our DFT code, 2 runs (71 atoms): 494 to 993 s each on 16 vCPUs (Intel Xeon)."]}